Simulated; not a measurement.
{"formula": "HfPt", "space_group": "Cmcm", "property": "an error bar on a formation energy", "method": {"name": "BEEF-vdW's ensemble, starting from the crystal as relaxed in r²SCAN", "program": "VASP 6.6.1", "settings": {"compare": "elements"}, "run_in": "BEEF-vdW", "as_run": ["Energies in BEEF-vdW, by VASP. Each spread is one standard deviation over its ensemble of functionals, with the structures and densities held.", "The crystal was relaxed again in BEEF-vdW, without spin, as its ground state had no moments, and its volume grew by 2.1%."], "by_quantity": ["formation energy: BEEF-vdW, with its ensemble's spread"], "in_general": "The crystal, its elements and competing phases are relaxed in BEEF-vdW, which has an ensemble of variants (Wellendorff et al., 2012). All variants are GGAs with the same dispersion, so their spread misses shared errors. Of our 124 nonmagnetic compounds, 65% had a measured enthalpy within one spread. BEEF-vdW's formation enthalpies averaged 0.18 eV per atom too shallow for insulators, 0.12 for carbides, nitrides and borides, and about right for intermetallics. VASP gives the energies, their parts, forces and stresses, and ASE makes the ensemble's members from the parts. Our own scripts step the structures to their minima, take differences between phases, and work out the members' spread and shares."}, "notes": ["Energies in BEEF-vdW, by VASP. Each spread is one standard deviation over its ensemble of functionals, with the structures and densities held.", "It wasn't set against any competing phase."], "structure": {"cell": {"a": 3.381, "b": 10.321, "c": 4.277}, "sites": [["Hf", "4c", 0, 0.1421, 0.25], ["Pt", "4c", 0, 0.4074, 0.25]], "relaxed_in": "r²SCAN", "starting_structure": "a calculated one from the Materials Project"}, "values": {"formation_energy_in_BEEF-vdW_in_eV_per_atom": -1.069, "spread_of_the_formation_energy_over_BEEF-vdW's_ensemble_in_eV_per_atom": 0.18}, "notes_on_the_results": {"notes": ["The crystal was relaxed again in BEEF-vdW, without spin, as its ground state had no moments, and its volume grew by 2.1%.", "Formation energy: −1.069 eV per atom, with a spread of 0.180, from hcp Hf (space group P6_3/mmc) and fcc Pt (space group Fm-3m, ferromagnetic in BEEF-vdW, unlike the real metal)."], "on_the_method": {"uncertainty_of_the_calculation": {"formation energy": "0.18 eV per atom"}}}, "run_times": {"this_calculation": ["VASP, BEEF-vdW single point (4 atoms, 72 k-points, light settings): 15 s on 16 vCPUs (Intel Xeon).", "The learned potential PET-OMat, finite-difference Hessian to precondition DFT's relaxation, 2 runs (4 atoms): 12 s each on 4 vCPUs (AMD EPYC).", "VASP, BEEF-vdW relaxation, 2 runs (4 atoms): 96 s (240 k-points, 3 steps) and 8.0 min (1,536 k-points, 4 steps) on 16 vCPUs (AMD EPYC).", "VASP, BEEF-vdW single point with its error ensemble, 3 runs: from 28 s (1 atom, 19×19×19 k-mesh, spin-polarised) to 2.4 min (4 atoms, 1,536 k-points) on 16 vCPUs, summing to 4.2 min.", "Together these used 3.8 vCPU-hours."]}}